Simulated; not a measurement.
{"formula": "Ti2NiPd9", "space_group": "P4/mmm", "property": "magnetic ground state among collinear orders", "method": {"name": "r²SCAN", "program": "dft", "known_error": "On metals of V to Ni other than oxides and halides in our tests, it told rightly whether a magnet has a net moment or is an antiferromagnet in 82 of 96, made strong magnets' net moments 14% too large on average, and gave moments to 13 of 22 that have no magnetic order. Its competing phases and elements may have used any of our builds. Put on one zero, their energies agreed within 0.13 meV per atom in nine of ten, but about one magnetic run in fifty ended in another state."}, "notes": ["The moments are spins alone, and a site's is that within a sphere whose radius is about 0.4 of its atom's shortest bond.", "Plain r²SCAN's moments in the antiferromagnetic metals that we tested were about right where the measured ones are large, but 1 to 2 μB too high where those are about 2 μB or less. Plain r²SCAN also gives moments, small or large, to many metals that have no magnetic order."], "caution": "Some of these results are doubtful; see the notes after them.", "values": {"magnetic_order": "antiferromagnetic", "kind_of_order_is_decided_in_this_method": true, "net_moment_μB_per_formula_unit": 0.0, "site_moments_μB": {"Ni": [1.28, -1.28]}, "list_of_orders": [{"order": "the ground state's order (spins opposed in half of the Ni–Ni pairs at 3.89 Å and all at 11.58 Å)", "energy_meV_per_magnetic_atom": -59}, {"order": "spins opposed in half of the Ni–Ni pairs at 3.89 Å and none at 11.58 Å", "energy_meV_per_magnetic_atom": -57}, {"order": "spins opposed in all of the Ni–Ni pairs at 3.89 Å and all at 11.58 Å", "energy_meV_per_magnetic_atom": -15.8}, {"order": "spins opposed in all of the Ni–Ni pairs at 3.89 Å and none at 11.58 Å", "energy_meV_per_magnetic_atom": -14.1}, {"order": "parallel spins", "energy_meV_per_magnetic_atom": 0}]}, "structure": {"cell": {"a": 3.89, "c": 11.581}, "sites": [["Ti", "2g", 0, 0, 0.3263], ["Ni", "1a", 0, 0, 0], ["Pd", "1c", 0.5, 0.5, 0], ["Pd", "2e", 0, 0.5, 0.5], ["Pd", "2h", 0.5, 0.5, 0.3342], ["Pd", "4i", 0, 0.5, 0.1679]], "relaxed_in": "r²SCAN", "starting_structure": "a calculated one from the Alexandria database"}, "ground_state": {"method": "r²SCAN", "program": "dft", "energy_above_hull_meV_per_atom": 29}, "notes_on_the_results": {"notes": ["By their coarse meshes of k-points, the list's energies can be several meV off.", "Spins are opposed in half of the Ni–Ni pairs at 3.89 Å and in all at 5.50 Å. The spins form alternating (101) layers, 3.7 Å apart.", "This is the lowest state found from seven collinear starts. The list's distances and energies, per Ni, are from rougher runs with fewer k-points, on the structure relaxed from parallel spins. With the full k-points, and relaxed only where that promised a gain, this state lies 57 meV per Ni below parallel spins. Relaxing this order promised next to no gain, so its structure is the one to which the parallel start relaxed. The list leaves out further states, from −3.0 up."]}}